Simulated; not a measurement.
{"formula": "Hf2Pd4In3", "space_group": "P-3m1", "property": "electric field gradients and quadrupole couplings", "method": {"name": "r²SCAN", "program": "our DFT code", "known_error": "In our tests on 74 crystals, 83 quadrupole couplings of various elements lay typically 10% from the measured ones, and within 25% four times in five, though small ones can be far off."}, "notes": ["The gradients are for atoms at rest. Vzz is the tensor's principal value of largest size. A coupling is the size of eQVzz/h, for the isotope's tabulated quadrupole moment Q (Stone, IAEA, INDC(NDS)-0833, 2021). A site's number counts its element's sites in the structure's order.", "Spin–orbit coupling is left out, which can move the gradients at and beside Hf and In. In our tests it moved some heavy elements' by next to nothing, and Bi's in Bi₂Se₃ by over half."], "caution": "Some of these results are doubtful; see the notes after them.", "values": {"sites": {"Hf": {"Vzz_1e21_V_per_m2": 4.04, "asymmetry": 0.0, "isotope": "177Hf", "quadrupole_coupling_size_MHz": 330, "highest_NQR_line_MHz": 70.6}, "Pd1": {"Vzz_1e21_V_per_m2": -0.32, "asymmetry": 0.0, "isotope": "105Pd", "quadrupole_coupling_size_MHz": 5.15, "highest_NQR_line_MHz": 1.54}, "Pd2": {"Vzz_1e21_V_per_m2": 1.68, "asymmetry": 0.0, "isotope": "105Pd", "quadrupole_coupling_size_MHz": 26.8, "highest_NQR_line_MHz": 8.05}, "In1": {"Vzz_1e21_V_per_m2": 5.46, "asymmetry": 0.0, "Vzz_axis": "along c (towards a neighbouring Pd)", "isotope": "115In", "quadrupole_coupling_size_MHz": 102, "highest_NQR_line_MHz": 17.0}, "In2": {"Vzz_1e21_V_per_m2": -5.09, "asymmetry": 0.0, "Vzz_axis": "along c (towards a neighbouring Pd)", "isotope": "115In", "quadrupole_coupling_size_MHz": 95.1, "highest_NQR_line_MHz": 15.8}}}, "structure": {"cell": {"a": 4.661, "c": 8.683}, "sites": [["Hf", "2d", "1/3", "2/3", 0.2132], ["Pd", "2c", 0, 0, 0.3339], ["Pd", "2d", "1/3", "2/3", 0.8968], ["In", "1a", 0, 0, 0], ["In", "2d", "1/3", "2/3", 0.5789]], "relaxed_in": "r²SCAN", "starting_structure": "a calculated one from the Alexandria database"}, "ground_state": {"method": "r²SCAN", "program": "our DFT code", "energy_above_hull_meV_per_atom": 93, "magnetic_order": "none"}, "notes_on_the_results": {"notes": ["By Löwdin's projections, In1's p orbital along the axis of Vzz holds 0.81 electrons, and the two across it 0.89 each on average; In2's p orbital along the axis of Vzz holds 0.86 electrons, and the two across it 0.76 each on average. These counts move charge from anions to cations, so they compare only between sites with like neighbours, and to about 0.03 electron. In our tests an imbalance of under 0.2 electron followed the gradient poorly.", "The gradient at Pd1 and Pd2 is what is left of large parts that cancel. In our repeats of gradients over 0.3 × 10²¹ V/m² that passed our other checks, our DFT code's and VASP's sizes differed by over a quarter at 3 of 36 sites of Pd and 12 of 55 of Pt.", "At Hf, Pd1 and Pd2, a coarser mesh of k-points may change the gradient by up to a quarter, or by 0.04 × 10²¹ V/m² where it is small."]}, "run_times": {"this_property": ["Our DFT code, r²SCAN single point with electric field gradients, 2 runs (9 atoms): 27 s (1,536 k-points) and 45 s (3,000 k-points) on 16 vCPUs (Intel Xeon).", "Our DFT code, r²SCAN single point (9 atoms, 648 k-points): 54 s on 4 vCPUs (Intel Xeon).", "Together these used 23 vCPU-minutes."]}}